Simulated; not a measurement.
{"material": "ErSi on AlP(110)", "family": "semiconductors under one contact", "design": {"semiconductor": "AlP", "face": "(110)", "contact": "ErSi"}, "name": "ErSi on AlP(110)", "semiconductor": "AlP", "semiconductor_face": "(110)", "contact": "ErSi", "contact_structure": "CrB type", "contact_space_group": "Cmcm", "spin": "none, so any magnetic order is left out", "terminating_element": null, "segregated_element": null, "method": "Periodic cells of alternating semiconductor and contact, each with two interfaces and its own orientation of the contact, which takes the strain. The learned potential PET-MAD chose each cell's endings and arrangement. Our DFT code then relaxed all but the semiconductor's middle in r²SCAN (PAW, 480 eV). A barrier joins r²SCAN's Fermi level to the bulk's HSE06 band edges through the electrostatic potential in that middle, with spin–orbit coupling in the valence edge. It and the interface energy are means of the cell's two interfaces. The interface energy is against the bulk semiconductor and the strained contact, whose strain energy is the learned potential's, at the chemical potentials given, which are in the middle of any range that is left free, and against the pure element for any added atoms. That with no reservoir has each cell at the potentials that favour it least, of those that the two crystals allow. A relaxation has settled once its forces are under 0.12 eV/Å and the next step promises under 0.03 eV, or once they are under 0.35 eV/Å and two steps have gained under 0.03 eV.", "check_against_measurements": {"summary": "The calculated electron barriers were compared with 84 published values, for cleanly laid metals and a few silicides on 16 semiconductors, and their difference between two semiconductors under one contact was 0.42 eV off (root mean square), or 0.38 eV without two partly finished cases. Diamond, SiC, GaN and ZnO were then set aside, as their barriers had been 0.6 to 1.2 eV off in separate checks of changing the contact, and on the other eleven it was 0.30 eV off, against 0.58 eV for predicting none, with barriers that were 0.16 eV too low on average, and nearly 0.4 eV on ZnS, ZnTe and CdTe. The difference between two contacts on one III–V crystal was worse than predicting none, and so was that between two nitrides or other such compounds on Si or Ge. On Ge, counting a later comparison, six of the seven contacts that were calculated under 0.35 eV measure 0.49 to 0.60. The ordered alloys, InAs, GaSb, AlSb, AlP, BP, BAs, BeTe, CdSe, the polar faces of CdS, compound contacts on any of these but Si and Ge, hole barriers, interface energies and the effect of changing the face are unchecked.", "properties": {"electron barrier": {"bar": "missed, with an error in a change of 0.42 eV, against a bar of 0.40 and 1.50 for predicting no change, once two partly finished cases are counted", "least_change_taken_as_resolved": "0.45 eV"}}, "failed": {"a barrier's change between two contacts on one III–V crystal": "an error in a change of 0.22 eV, against a bar of 0.40 and 0.17 for predicting no change", "a barrier's change between two nitrides or other such compounds on Si or Ge": "an error in a change of 0.36 eV, against a bar of 0.40 and 0.26 for predicting no change"}}, "known_limit": "Where our DFT code holds a lanthanide's 4f shell in the core, it uses pslibrary's PAW files with an added f projector. That projector was set by agreement with VASP, so a repeat in VASP isn't wholly independent.", "notes": ["the 4f electrons of Er are held in the core, as for a trivalent atom", "every interface is clean and at 0 K; the search lets the outer 3 to 4 Å of each crystal mix, which for a reactive metal can take up most or all of the contact, as that may be only 11 Å thick", "the search is short and can miss the lowest arrangement, and the barriers have no image lowering or band bending", "the k-mesh is shifted to leave out the zone's centre, so states at a band's very edge aren't sampled; a negative barrier means that the Fermi level lies in the band, and its size is rough", "VASP supplied the band edges' small steps from the k-mesh to the true extrema, and the spin–orbit shift", "the learned potential was given Y in place of Er"], "caution": "Some of these results are doubtful; see the notes after them.", "electron_barrier_eV": 0.47, "hole_barrier_eV": 1.79, "hse06_band_gap_eV": 2.26, "interface_energy_J_per_m2": -0.35, "interface_energy_with_no_reservoir_J_per_m2": 0.98, "values_are": "means over the cells", "cells_without_a_result": 0, "barrier_standard_error_eV": 0.24, "barrier_standard_error_is": "from the difference between a cell's two interfaces", "chemical_potentials_against_the_elements_eV": {"Al": -0.75, "P": -0.75, "Er": -0.9, "Si": -0.9}, "cells": [{"contact_face": "(110)", "contact_strains_percent": [2.0, -2.5], "area_angstrom2": 42.3, "formula": "Al23Er16P26Si12", "electron_barrier_eV": 0.6, "hole_barrier_eV": 1.66, "interface_energy_J_per_m2": -0.31, "rough_electron_barriers_at_the_semiconductors_upper_and_lower_faces_from_the_field_in_its_middle_eV": [0.22, 0.98], "k_mesh": [4, 4, 1], "largest_force_eV_per_angstrom": 0.041, "relaxation_settled": true, "thickest_mixed_layer_angstrom": 0.0, "contact_atoms": 28, "contact_atoms_over_3.6_angstrom_from_the_semiconductors": 20, "structure_from_the_learned_potential": {"lattice_angstrom": [[3.869, 5.472, 0.0], [-3.869, 5.472, 0.0], [1.912, 1.632, 37.93]], "species": ["Si", "Si", "Si", "Si", "Er", "Er", "Er", "Er", "P", "P", "P", "P", "Al", "Al", "Al", "Al", "P", "P", "Al", "P", "Al", "P", "Al", "P", "Al", "P", "Al", "P", "Al", "P", "Al", "P", "Al", "P", "Al", "P", "Al", "P", "Al", "P", "Al", "P", "Al", "P", "Al", "P", "P", "P", "Al", "Al", "Al", "Al", "P", "P", "Al", "P", "P", "Er", "Er", "Er", "Er", "Si", "Si", "Si", "Si", "Er", "Er", "Er", "Er", "Si", "Si", "Si", "Si", "Er", "Er", "Er", "Er"], "cartesian_positions_angstrom": [[0.006, 3.042, -15.221], [0.006, 8.514, -15.221], [-1.928, 7.137, -14.5], [1.941, 7.137, -14.5], [1.941, 4.459, -13.535], [-1.928, 4.459, -13.535], [0.004, 1.765, -12.081], [0.004, 7.237, -12.081], [0.005, 9.938, -11.659], [0.005, 4.466, -11.659], [1.943, 6.915, -9.788], [-1.926, 6.915, -9.788], [0.008, 10.948, -9.542], [0.008, 5.476, -9.542], [-1.929, 8.196, -7.799], [1.94, 8.196, -7.798], [0.006, 9.554, -7.682], [0.006, 4.082, -7.682], [-3.866, 5.488, -5.779], [-1.931, 6.852, -5.825], [0.003, 5.489, -5.779], [1.938, 6.852, -5.825], [1.935, 2.736, -3.869], [0.0, 9.576, -3.869], [1.935, 8.208, -3.869], [0.0, 4.104, -3.869], [-3.869, 5.472, -1.935], [-1.935, 6.84, -1.935], [0.0, 5.472, -1.935], [1.935, 6.84, -1.935], [1.935, 2.736, 0.0], [0.0, 9.576, 0.0], [-1.935, 2.736, 0.0], [0.0, 4.104, 0.0], [-3.869, 5.472, 1.935], [-1.935, 6.84, 1.935], [0.0, 5.472, 1.935], [1.935, 6.84, 1.935], [-1.935, 8.208, 3.869], [0.0, 9.576, 3.869], [-1.935, 2.736, 3.869], [0.0, 4.104, 3.869], [-3.877, 5.482, 5.771], [-1.938, 6.834, 5.816], [0.001, 5.483, 5.771], [1.932, 6.854, 5.852], [-0.017, 4.081, 7.683], [0.004, 9.553, 7.684], [-1.941, 8.198, 7.751], [1.928, 8.182, 7.837], [0.132, 5.435, 9.568], [-0.144, 10.908, 9.568], [-1.943, 6.802, 9.744], [1.928, 6.951, 9.878], [1.916, 3.474, 10.739], [0.008, 9.771, 11.661], [-0.043, 4.301, 11.661], [-0.012, 7.028, 12.37], [-0.027, 1.555, 12.371], [-1.951, 4.324, 13.683], [1.918, 4.325, 13.714], [1.917, 7.131, 14.64], [-1.951, 7.123, 14.652], [-0.008, 0.26, 15.336], [-0.025, 5.732, 15.337], [-0.018, 3.036, 16.467], [-0.015, 8.508, 16.467], [1.918, 5.849, 17.561], [-1.951, 5.849, 17.573], [1.918, 3.178, 18.727], [-1.951, 3.177, 18.727], [-0.015, 7.219, 19.318], [-0.017, 1.747, 19.318], [-0.016, 4.549, 20.477], [-0.016, 10.021, 20.477], [1.918, 7.367, 21.565], [-1.951, 7.367, 21.565]]}, "structure_relaxed_in_r2scan": {"lattice_angstrom": [[3.869, 5.472, 0.0], [-3.869, 5.472, 0.0], [1.914, 1.672, 37.593]], "species": ["Si", "Si", "Si", "Si", "Er", "Er", "Er", "Er", "P", "P", "P", "P", "Al", "Al", "Al", "Al", "P", "P", "Al", "P", "Al", "P", "Al", "P", "Al", "P", "Al", "P", "Al", "P", "Al", "P", "Al", "P", "Al", "P", "Al", "P", "Al", "P", "Al", "P", "Al", "P", "Al", "P", "P", "P", "Al", "Al", "Al", "Al", "P", "P", "Al", "P", "P", "Er", "Er", "Er", "Er", "Si", "Si", "Si", "Si", "Er", "Er", "Er", "Er", "Si", "Si", "Si", "Si", "Er", "Er", "Er", "Er"], "cartesian_positions_angstrom": [[0.004, 3.04, -15.126], [0.004, 8.514, -15.128], [-1.93, 7.13, -14.437], [1.938, 7.13, -14.437], [1.937, 4.463, -13.509], [-1.93, 4.463, -13.509], [0.004, 1.786, -12.083], [0.004, 7.257, -12.08], [0.004, 9.938, -11.66], [0.004, 4.466, -11.658], [1.938, 6.907, -9.804], [-1.932, 6.907, -9.804], [0.003, 10.942, -9.557], [0.003, 5.471, -9.555], [-1.933, 8.196, -7.82], [1.936, 8.196, -7.82], [0.002, 9.554, -7.691], [0.002, 4.082, -7.69], [-3.868, 5.485, -5.794], [-1.934, 6.856, -5.83], [0.001, 5.485, -5.793], [1.936, 6.855, -5.83], [1.935, 2.736, -3.869], [0.0, 9.576, -3.869], [1.935, 8.208, -3.869], [0.0, 4.104, -3.869], [-3.869, 5.472, -1.935], [-1.935, 6.84, -1.935], [0.0, 5.472, -1.935], [1.935, 6.84, -1.935], [1.935, 2.736, 0.0], [0.0, 9.576, 0.0], [-1.935, 2.736, 0.0], [0.0, 4.104, 0.0], [-3.869, 5.472, 1.935], [-1.935, 6.84, 1.935], [0.0, 5.472, 1.935], [1.935, 6.84, 1.935], [-1.935, 8.208, 3.869], [0.0, 9.576, 3.869], [-1.935, 2.736, 3.869], [0.0, 4.104, 3.869], [-3.876, 5.475, 5.796], [-1.939, 6.844, 5.82], [-0.002, 5.475, 5.796], [1.931, 6.855, 5.859], [-0.023, 4.09, 7.725], [0.008, 9.562, 7.726], [-1.942, 8.212, 7.761], [1.927, 8.172, 7.871], [0.096, 5.45, 9.625], [-0.118, 10.921, 9.626], [-1.945, 6.839, 9.748], [1.924, 6.927, 9.918], [1.92, 3.399, 10.898], [0.034, 9.768, 11.672], [-0.063, 4.296, 11.671], [-0.015, 7.013, 12.366], [-0.015, 1.541, 12.366], [-1.95, 4.307, 13.682], [1.919, 4.335, 13.699], [1.919, 7.127, 14.612], [-1.95, 7.115, 14.582], [-0.013, 0.254, 15.266], [-0.019, 5.726, 15.266], [-0.013, 3.026, 16.365], [-0.019, 8.498, 16.365], [1.918, 5.875, 17.464], [-1.951, 5.868, 17.464], [1.918, 3.202, 18.57], [-1.951, 3.2, 18.573], [-0.018, 7.226, 19.171], [-0.015, 1.754, 19.171], [-0.016, 4.555, 20.282], [-0.018, 10.026, 20.282], [1.918, 7.394, 21.359], [-1.951, 7.395, 21.36]]}}, {"contact_face": "(010)", "contact_strains_percent": [5.8, -6.3], "area_angstrom2": 63.5, "formula": "Al34Er24P41Si16", "electron_barrier_eV": 0.34, "hole_barrier_eV": 1.92, "interface_energy_J_per_m2": -0.4, "rough_electron_barriers_at_the_semiconductors_upper_and_lower_faces_from_the_field_in_its_middle_eV": [0.63, 0.04], "k_mesh": [6, 2, 1], "largest_force_eV_per_angstrom": 0.106, "relaxation_settled": true, "thickest_mixed_layer_angstrom": 0.1, "contact_atoms": 40, "contact_atoms_over_3.6_angstrom_from_the_semiconductors": 24, "structure_from_the_learned_potential": {"lattice_angstrom": [[0.0, 5.472, 0.0], [-11.608, 0.0, 0.0], [2.882, 0.114, 38.244]], "species": ["Si", "Si", "Si", "Si", "Er", "Er", "Er", "Er", "Er", "Er", "P", "Er", "Er", "P", "P", "P", "Al", "P", "Al", "Al", "P", "P", "Al", "Al", "P", "P", "Al", "Al", "P", "Al", "P", "Al", "P", "Al", "P", "Al", "P", "Al", "P", "Al", "P", "Al", "P", "Al", "P", "Al", "P", "Al", "P", "Al", "P", "Al", "P", "Al", "P", "Al", "P", "Al", "P", "Al", "P", "Al", "P", "Al", "P", "Al", "P", "Al", "P", "Al", "P", "P", "P", "P", "Al", "Al", "Al", "Al", "P", "P", "Al", "Al", "P", "P", "P", "P", "P", "Er", "Er", "Er", "Er", "Er", "Er", "Er", "Er", "Si", "Si", "Si", "Si", "Si", "Si", "Si", "Si", "Er", "Er", "Er", "Er", "Er", "Er", "Er", "Er", "Si", "Si", "Si", "Si"], "cartesian_positions_angstrom": [[-3.848, 4.784, -15.773], [-0.932, 2.045, -15.718], [-6.777, 2.041, -15.706], [-9.66, 4.77, -15.653], [-3.85, 2.05, -15.184], [-0.931, 4.782, -14.987], [-6.775, 4.776, -14.984], [-9.662, 2.025, -14.958], [-3.852, 4.798, -12.71], [-9.658, 4.821, -12.608], [-3.858, 2.055, -12.58], [-6.689, 2.038, -12.512], [-1.024, 2.041, -12.512], [-0.89, 4.761, -12.109], [-6.82, 4.76, -12.105], [-9.661, 2.111, -12.014], [-3.862, 2.846, -10.399], [-9.661, 1.153, -9.963], [-0.212, 5.417, -9.879], [-7.504, 5.416, -9.875], [-2.011, 1.49, -9.582], [-5.705, 1.486, -9.579], [-3.856, 5.374, -9.535], [-9.669, 2.681, -7.936], [-11.593, 4.102, -7.882], [-7.741, 4.1, -7.881], [-1.918, 2.757, -7.613], [-5.806, 2.756, -7.613], [-3.861, 4.097, -7.553], [0.043, -0.027, -5.839], [-1.888, 1.336, -5.763], [-7.774, -0.028, -5.839], [-9.669, 1.401, -5.911], [-3.866, 0.052, -5.709], [-5.842, 1.337, -5.763], [-9.673, 2.736, -3.869], [0.0, 4.104, -3.869], [-5.804, 2.736, -3.869], [-7.738, 4.104, -3.869], [-1.935, 2.736, -3.869], [-3.869, 4.104, -3.869], [-7.738, 0.0, -1.935], [-9.673, 1.368, -1.935], [-3.869, 0.0, -1.935], [-5.804, 1.368, -1.935], [0.0, 0.0, -1.935], [-1.935, 1.368, -1.935], [-5.804, 2.736, 0.0], [-7.738, 4.104, 0.0], [-1.935, 2.736, 0.0], [-3.869, 4.104, 0.0], [-9.673, 2.736, 0.0], [-11.608, 4.104, 0.0], [-3.869, 0.0, 1.935], [-5.804, 1.368, 1.935], [0.0, 0.0, 1.935], [-1.935, 1.368, 1.935], [-7.738, 0.0, 1.935], [-9.673, 1.368, 1.935], [-1.935, 2.736, 3.869], [-3.869, 4.104, 3.869], [-9.673, 2.736, 3.869], [-11.608, 4.104, 3.869], [-5.804, 2.736, 3.869], [-7.738, 4.104, 3.869], [0.02, -0.019, 5.818], [-1.92, 1.355, 5.787], [-7.767, -0.019, 5.817], [-9.677, 1.374, 5.865], [-3.873, 0.026, 5.739], [-5.826, 1.356, 5.788], [-3.876, 4.11, 7.675], [-7.8, 4.074, 7.808], [-11.562, 4.075, 7.809], [-5.85, 2.777, 7.654], [-1.904, 2.777, 7.654], [-9.681, 2.634, 7.873], [-3.878, 0.44, 9.117], [-5.845, 1.536, 9.618], [-1.909, 1.537, 9.619], [-7.527, 5.402, 9.748], [-0.226, 5.404, 9.748], [-9.68, 1.131, 9.889], [-9.684, 2.2, 11.891], [-0.911, 4.869, 12.033], [-6.844, 4.867, 12.035], [-3.88, 2.252, 12.33], [-6.661, 2.162, 12.33], [-1.098, 2.164, 12.33], [-9.68, 4.913, 12.447], [-3.875, 4.953, 12.512], [-9.678, 2.119, 14.811], [-0.952, 4.889, 14.846], [-6.794, 4.89, 14.853], [-3.88, 2.17, 14.984], [-9.678, 4.866, 15.503], [-3.873, 4.908, 15.592], [-0.956, 2.15, 15.572], [-6.796, 2.154, 15.594], [-11.121, 3.509, 17.09], [-8.226, 0.788, 17.111], [-5.355, 3.541, 17.167], [-2.398, 0.787, 17.148], [-11.108, 0.772, 17.885], [-8.241, 3.522, 17.907], [-5.334, 0.798, 17.933], [-2.421, 3.528, 17.91], [-11.112, 3.515, 20.156], [-8.211, 0.783, 20.198], [-5.342, 3.53, 20.21], [-2.431, 0.792, 20.169], [-11.098, 0.775, 20.914], [-8.222, 3.52, 20.994], [-5.325, 0.794, 21.001], [-2.444, 3.538, 20.921]]}, "structure_relaxed_in_r2scan": {"lattice_angstrom": [[0.0, 5.472, 0.0], [-11.608, 0.0, 0.0], [2.889, 0.069, 37.92]], "species": ["Si", "Si", "Si", "Si", "Er", "Er", "Er", "Er", "Er", "Er", "P", "Er", "Er", "P", "P", "P", "Al", "P", "Al", "Al", "P", "P", "Al", "Al", "P", "P", "Al", "Al", "P", "Al", "P", "Al", "P", "Al", "P", "Al", "P", "Al", "P", "Al", "P", "Al", "P", "Al", "P", "Al", "P", "Al", "P", "Al", "P", "Al", "P", "Al", "P", "Al", "P", "Al", "P", "Al", "P", "Al", "P", "Al", "P", "Al", "P", "Al", "P", "Al", "P", "P", "P", "P", "Al", "Al", "Al", "Al", "P", "P", "Al", "Al", "P", "P", "P", "P", "P", "Er", "Er", "Er", "Er", "Er", "Er", "Er", "Er", "Si", "Si", "Si", "Si", "Si", "Si", "Si", "Si", "Er", "Er", "Er", "Er", "Er", "Er", "Er", "Er", "Si", "Si", "Si", "Si"], "cartesian_positions_angstrom": [[-3.845, 4.835, -15.622], [-0.936, 2.072, -15.569], [-6.79, 2.079, -15.518], [-9.672, 4.801, -15.51], [-3.851, 2.107, -15.136], [-0.937, 4.815, -14.93], [-6.795, 4.807, -14.936], [-9.663, 2.057, -14.868], [-3.865, 4.801, -12.675], [-9.672, 4.875, -12.57], [-3.859, 2.063, -12.561], [-6.695, 2.089, -12.52], [-1.03, 2.094, -12.534], [-0.945, 4.821, -12.13], [-6.783, 4.812, -12.133], [-9.689, 2.182, -11.996], [-3.859, 2.828, -10.405], [-9.661, 1.135, -9.971], [-0.216, 5.422, -9.915], [-7.509, 5.416, -9.918], [-2.025, 1.471, -9.558], [-5.701, 1.476, -9.564], [-3.866, 5.367, -9.538], [-9.667, 2.66, -7.954], [-11.589, 4.099, -7.9], [-7.746, 4.102, -7.9], [-1.911, 2.749, -7.614], [-5.819, 2.75, -7.615], [-3.865, 4.089, -7.548], [0.048, -0.041, -5.868], [-1.884, 1.336, -5.752], [-7.78, -0.04, -5.867], [-9.67, 1.397, -5.902], [-3.866, 0.057, -5.723], [-5.848, 1.336, -5.753], [-9.673, 2.736, -3.869], [0.0, 4.104, -3.869], [-5.804, 2.736, -3.869], [-7.738, 4.104, -3.869], [-1.935, 2.736, -3.869], [-3.869, 4.104, -3.869], [-7.738, 0.0, -1.935], [-9.673, 1.368, -1.935], [-3.869, 0.0, -1.935], [-5.804, 1.368, -1.935], [0.0, 0.0, -1.935], [-1.935, 1.368, -1.935], [-5.804, 2.736, 0.0], [-7.738, 4.104, 0.0], [-1.935, 2.736, 0.0], [-3.869, 4.104, 0.0], [-9.673, 2.736, 0.0], [-11.608, 4.104, 0.0], [-3.869, 0.0, 1.935], [-5.804, 1.368, 1.935], [0.0, 0.0, 1.935], [-1.935, 1.368, 1.935], [-7.738, 0.0, 1.935], [-9.673, 1.368, 1.935], [-1.935, 2.736, 3.869], [-3.869, 4.104, 3.869], [-9.673, 2.736, 3.869], [-11.608, 4.104, 3.869], [-5.804, 2.736, 3.869], [-7.738, 4.104, 3.869], [0.023, -0.011, 5.846], [-1.916, 1.366, 5.777], [-7.756, -0.018, 5.853], [-9.669, 1.378, 5.856], [-3.872, 0.032, 5.785], [-5.824, 1.37, 5.787], [-3.869, 4.163, 7.701], [-7.782, 4.077, 7.826], [-11.557, 4.088, 7.813], [-5.801, 2.787, 7.689], [-1.929, 2.805, 7.657], [-9.674, 2.642, 7.883], [-3.846, 0.255, 9.503], [-5.833, 1.535, 9.62], [-1.888, 1.56, 9.575], [-7.506, 5.432, 9.758], [-0.24, 5.439, 9.745], [-9.673, 1.129, 9.906], [-9.703, 2.222, 11.892], [-0.955, 4.887, 12.039], [-6.834, 4.874, 12.059], [-3.881, 2.174, 12.325], [-6.651, 2.177, 12.255], [-1.119, 2.17, 12.217], [-9.685, 4.931, 12.4], [-3.903, 4.886, 12.495], [-9.684, 2.108, 14.737], [-0.954, 4.877, 14.796], [-6.81, 4.871, 14.823], [-3.887, 2.167, 14.948], [-9.686, 4.853, 15.34], [-3.871, 4.9, 15.461], [-0.954, 2.132, 15.449], [-6.806, 2.143, 15.458], [-11.111, 3.504, 17.015], [-8.253, 0.773, 17.031], [-5.349, 3.54, 17.136], [-2.403, 0.766, 17.09], [-11.113, 0.772, 17.734], [-8.24, 3.506, 17.764], [-5.337, 0.803, 17.79], [-2.416, 3.51, 17.767], [-11.099, 3.515, 19.975], [-8.229, 0.776, 20.02], [-5.325, 3.526, 20.05], [-2.451, 0.793, 20.011], [-11.109, 0.766, 20.666], [-8.203, 3.517, 20.77], [-5.361, 0.782, 20.776], [-2.426, 3.544, 20.676]]}}], "notes_on_the_results": {"notes": ["in cells 1 and 2 the two interfaces together are rich in the semiconductor's anions, as the search could choose among a face's endings and add atoms; a real contact with fewer to draw on could have another barrier", "at electron barriers under 0.04 eV the Fermi level is inside r²SCAN's own conduction band, whose electrons may hold the barrier up", "a negative interface energy may mean that the two crystals gain by reacting, or may come from where a free chemical potential was put in its range. The barrier is that of the arrangements found, and another search could give a different one", "the search could add or remove atoms at the chemical potentials given, as if from a reservoir, and the interface energy includes what that gained; had the two crystals been their only source, with pure elements left over, the same cells would give 0.98 J/m², or less if those elements reacted in turn"]}, "run_times": ["structure search with the learned potential PET-MAD, 7 runs (77 to 161 atoms): 393 to 785 s each on 16 vCPUs (AMD EPYC).", "r²SCAN relaxation in our DFT code, 2 runs (77 to 115 atoms): 65 to 169 s each on 16 vCPUs (AMD EPYC).", "r²SCAN single point in our DFT code (77 atoms): 98 s on 16 vCPUs (AMD EPYC).", "r²SCAN single point in our DFT code (115 atoms): 109 s on 16 vCPUs (AMD EPYC)."]}